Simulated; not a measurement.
{"formula": "LiCaYBr6", "space_group": "P-31c", "property": "point defect", "of": {"defect": "Tm on Ca's site"}, "method": {"name": "HSE06 supercell at one k-point, with the atoms held where r²SCAN+rVV10 left them after a search in PBEsol, and corrected for its size, with the 4f electrons of Tm held in the core, as many as Tm³⁺ has", "program": "VASP 6.6.1, with our DFT code for the band gap and the permittivities, and pydefect 0.10.1 for the correction", "known_error": "This sort of defect wasn't checked systematically, but donors' levels deeper than 0.1 eV were 0.3 eV from measured ones on average, and anion vacancies' 0.5 eV; any level at which the 4f shell of Tm gains or loses an electron is missing, and so is any charge that needs one."}, "notes": ["Charges from +1 to −1 were calculated, in a supercell of 54 atoms whose images lie 12.0 Å apart. There, at one mean-value k-point, away from Γ, VASP relaxed ten defect structures with PBEsol, and then, with r²SCAN+rVV10, the best at each charge that the defect held. A relaxation stops, often at its first step in the second functional, once it is predicted to gain under 4 meV more in the first or 8 meV in the second, and that gain is counted. One that runs out of steps may have up to 50 meV left. The size correction (after Kumagai and Oba) uses a static permittivity of 8.3 to 8.7 by axis.", "The remaining notes are on the crystal's structure and ground state.", "The gap of a halide in r²SCAN+rVV10 is typically 25 to 35% too narrow, by our tests."], "caution": "Some of these results are doubtful; see the notes after them.", "structure": {"cell": {"a": 6.932, "c": 12.756}, "sites": [["Li", "2c", "1/3", "2/3", 0.25], ["Ca", "2b", 0, 0, 0], ["Y", "2d", "2/3", "1/3", 0.25], ["Br", "12i", 0.0074, 0.3499, 0.127]], "relaxed_in": "r²SCAN+rVV10", "starting_structure": "a calculated one from the Alexandria database"}, "values": {"stable_charges": null, "transition_levels": null}, "ground_state": {"method": "r²SCAN+rVV10", "program": "our DFT code", "energy_above_hull_meV_per_atom": 9, "magnetic_order": "none"}, "notes_on_the_results": {"notes": ["VASP then ran HSE06 on four of the defect's structures and on the perfect cell, with the atoms held. Those are the states that were stable in r²SCAN or might become so, and the hybrid hasn't tested any other charge. The valence-band top is the perfect cell's highest level, moved by r²SCAN's step from its k-point to the true top, and the gap of 5.2 eV is HSE06's by our DFT code.", "Its levels in HSE06 aren't settled, since not every run finished soundly.", "Counting from the valence-band top, the study from r²SCAN+rVV10's energies, in the same gap, has (+1/0) at 4.38 eV. That study's energy at a charge of 0 isn't plain r²SCAN's, whose self-interaction tends to spread a carrier. The trapped electron's energy is taken from its orbital, as calculated in the same structure without that carrier.", "These further numbers aren't settled. By HSE06's own states, at +1 and 0, (+1/0) lies 0.44 eV below the conduction-band bottom."]}, "run_times": {"this_property": ["Our DFT code, r²SCAN single point, 2 runs (18 atoms): 13 s (32 k-points) and 17 s (75 k-points) on 4 vCPUs (Intel Xeon).", "Our DFT code, r²SCAN single point with band energies (18 atoms, 32 k-points, bands at 25 k-points): 7 s on 16 vCPUs (Intel Xeon).", "Our DFT code, r²SCAN single point with band energies, 2 runs (18 atoms): 18 s (48 k-points, bands at 4 k-points) and 19 s (32 k-points, bands at 9 k-points) on 4 vCPUs (Intel Xeon).", "Our DFT code, HSE06 single point (18 atoms, 12 k-points): 29 s on 16 vCPUs (Intel Xeon).", "Our DFT code, r²SCAN DFPT Γ-point phonons, permittivity and Born charges with their ground state (18 atoms, 32 k-points, further k-points of its own for the field's response): 39 s on 16 vCPUs (Intel Xeon).", "pydefect, finite-size charge corrections, 18 runs: 2 to 4 s each on 4 vCPUs, summing to 49 s.", "Its runs, timed or not, include those on the perfect crystal, and the semilocal search for the defect's structures."]}}